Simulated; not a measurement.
{"material": "amorphous SiO₂/largely crystalline HfO₂ with an oxide layer of 75% Nb and 25% Ga", "family": "dipole layers between amorphous silica and largely crystalline hafnia", "design": {"dopant": "Ga", "codopant": "Nb", "share": 75}, "added_cations_1e14_per_cm2": {"Ga": 1.81, "Nb": 5.44}, "method": "Learned potentials made this structure. NEP89 quenched the two films, and PET-MAD relaxed them, and then, with every mass set to 25 u, melted the middle of the stack at 5000 K, held it at 3200 K for 4.5 ps, cooled it to 1400 K in 9 ps and then to 100 K, and relaxed it. r²SCAN at 500 eV (PAW, Γ point, dipole correction) then relaxed it for up to 12 steps, towards 0.12 eV/Å. Atoms tagged 0 stayed where the potentials put them, and those tagged 2 moved as one body. The undoped stacks' and crystalline oxides' values were calculated beforehand in the DFT code, with the same PAW files. A threshold shift is the vacuum step of a blank, which is the same stack with a layer of HfO₂, less this stack's.", "check_against_measurements": "This method missed its check: for six elements, differences between mean shifts were 0.32 V off, where 0.25 was allowed and predicting no change gives 0.44. That supports a large change's direction, and not its size. The other quantities are unchecked. No measured shift was compared for Ga. No measured shift was compared for Nb.", "limits": "There is no silicon channel, gate metal or fixed charge, and the layer was put at the interface by hand. The potentials have no explicit long-range electrostatics. PET-MAD's energies favour large dipoles more than r²SCAN's do, so it probably exaggerates differences between layers. The slab's free faces can set its gap. The melt's height is fixed by an assumed volume for each oxide, which the added thickness mostly repeats.", "note": "This is one small glass. Its step scatters from glass to glass by 0.6 to 1.2 V, depending on the layer, so only the mean of many is a prediction. A state's shares are as the DFT code divides it among the atoms, and another division would give other shares.", "zero_of_the_shifts": "The blank only adds HfO₂ to HfO₂, which should shift nothing, yet its vacuum step lies 0.26 ± 0.05 V from that of the stack with no layer, for an unknown cause. So the zero of these shifts is unsure by about that much, and those from the blank were mostly more negative than the measured ones. This layer's mean shift is negative from the blank and positive from the stack with no layer, so the calculation doesn't show which way it moves a threshold.", "threshold_shift_of_all_cells_V": {"mean": -0.053, "standard_error": 0.064, "cells": 125, "mean_from_the_stack_with_no_layer": 0.201}, "r2SCAN": {"vacuum_step_hafnia_less_silica_eV": -1.077, "slab_gap_eV": 3.184, "highest_filled_state_shares": {"Si": 0.0, "O": 0.95, "Hf": 0.05, "Nb": 0.0, "Ga": 0.0}, "lowest_empty_state_shares": {"Si": 0.0, "O": 0.33, "Hf": 0.03, "Nb": 0.64, "Ga": 0.0}, "threshold_shift_V": -0.341, "largest_force_left_eV_per_angstrom": 0.109, "dopants": {"Ga": {"effective_coordination_number": 4.39, "oxygen_bond_angstrom": 1.892, "share_of_its_oxygens_on_Si": 0.11, "share_of_its_oxygens_on_Hf": 0.78}, "Nb": {"effective_coordination_number": 5.17, "oxygen_bond_angstrom": 1.954, "share_of_its_oxygens_on_Si": 0.18, "share_of_its_oxygens_on_Hf": 0.79}}, "Si_O_Si_bridges": 45, "oxygens_on_one_Si": 6, "O_O_bonds": 0}, "structure_from_the_learned_potentials": {"cell_angstrom": [10.5, 10.5, 30.0], "elements": "Si O O Si Si Si Si O O Si Si O Si O O O O O O Si O O Si O O O O Si O Si O Si O O O O O O Si O O O Si O Si O Si Si O Si O Si Si O O Si O O O O O O O Si O Si O O O O O O O O O Hf Hf Hf O O O Hf O Hf O Hf O Hf Hf Hf O O O Hf O O Hf Hf O O Hf Hf O O O Hf O O Hf O O Hf O O O O O Hf Hf O O Hf O O Hf O O Hf Hf O O O O O O O O O O O Hf O O O O O O O O O O O O Nb O Ga O O O Nb O Nb O Nb O Ga O Nb O Nb", "tags": "00011000001101010111011001100101111101110100111110001101111001001010101012121222221222212211211211212121112211121121212211221222211121121121112211111111111111111111111111", "positions_angstrom": [[0.76, 0.581, 6.137], [4.452, 4.374, 8.303], [8.65, 3.185, 7.026], [3.952, 2.299, 11.402], [10.013, 5.185, 10.558], [4.683, 7.5, 6.836], [5.706, 1.906, 6.229], [0.191, 9.733, 6.843], [2.17, 0.05, 5.484], [8.631, 1.666, 6.437], [6.091, 7.062, 10.773], [4.52, 7.161, 10.548], [9.533, 9.768, 7.986], [7.521, 8.114, 17.324], [4.379, 6.017, 6.223], [0.644, 4.416, 11.435], [1.183, 1.844, 7.062], [9.643, 0.995, 11.7], [8.77, 5.385, 11.555], [9.457, 1.517, 13.232], [5.341, 3.475, 5.964], [5.68, 9.983, 9.391], [7.406, 4.734, 12.077], [3.704, 10.429, 7.739], [3.813, 7.754, 8.192], [10.272, 2.907, 13.37], [0.042, 6.699, 10.305], [9.352, 4.511, 7.63], [2.787, 3.875, 6.326], [0.777, 6.818, 14.253], [4.206, 8.718, 5.846], [6.756, 2.053, 12.288], [10.412, 10.146, 9.317], [7.278, 4.538, 13.633], [7.83, 1.747, 13.472], [8.177, 9.868, 10.253], [7.197, 1.58, 5.686], [6.44, 8.478, 11.498], [3.226, 4.337, 9.392], [6.227, 5.751, 11.666], [8.646, 0.603, 7.679], [3.736, 3.793, 10.819], [1.56, 3.396, 7.273], [2.054, 3.38, 8.819], [3.238, 7.28, 9.619], [8.385, 5.207, 16.014], [0.814, 7.782, 11.248], [0.686, 4.189, 13.043], [2.137, 8.199, 10.382], [7.62, 7.162, 7.985], [9.89, 1.242, 5.443], [4.726, 0.668, 8.769], [6.645, 9.858, 10.682], [2.933, 1.814, 12.536], [8.622, 8.436, 7.982], [9.672, 10.187, 10.753], [7.059, 6.882, 9.477], [4.102, 1.377, 10.087], [5.193, 2.523, 12.58], [9.582, 4.357, 9.226], [0.354, 4.46, 6.994], [10.351, 9.021, 11.607], [4.675, 0.869, 5.509], [4.265, 4.461, 6.678], [7.465, 7.157, 15.031], [3.661, 10.243, 6.114], [2.583, 5.807, 9.489], [8.454, 5.859, 7.401], [10.196, 7.51, 15.283], [5.608, 1.663, 7.846], [7.306, 3.249, 11.35], [6.298, 7.531, 7.098], [7.282, 6.763, 19.728], [6.514, 1.523, 24.554], [5.038, 8.902, 20.745], [5.076, 1.522, 23.028], [3.542, 10.273, 20.491], [10.332, 5.017, 23.024], [6.189, 10.271, 22.742], [8.959, 5.016, 24.492], [3.663, 6.777, 22.549], [10.326, 1.521, 23.026], [9.382, 5.542, 18.052], [5.074, 8.523, 23.034], [3.661, 10.275, 22.546], [7.662, 10.27, 24.126], [8.921, 3.262, 22.541], [2.958, 6.502, 20.532], [7.664, 6.769, 24.127], [7.665, 3.266, 24.124], [10.457, 10.41, 19.145], [4.564, 1.71, 15.474], [3.703, 8.527, 24.506], [6.387, 1.417, 16.325], [4.826, 4.92, 20.959], [8.914, 6.772, 22.542], [1.117, 8.671, 19.003], [6.071, 8.264, 19.105], [1.262, 8.522, 24.554], [5.964, 5.685, 17.232], [2.412, 6.772, 24.131], [3.573, 3.189, 20.352], [6.198, 3.27, 22.733], [7.607, 1.634, 20.539], [4.869, 1.397, 20.784], [8.942, 3.194, 20.475], [0.948, 3.269, 22.733], [6.52, 5.018, 24.554], [8.856, 10.368, 20.438], [2.227, 4.103, 13.502], [2.182, 6.973, 15.04], [2.414, 3.269, 24.128], [9.764, 2.946, 16.188], [4.49, 6.764, 19.262], [0.941, 6.771, 22.74], [2.628, 10.301, 18.67], [0.939, 10.272, 22.74], [5.909, 5.191, 19.15], [2.41, 10.273, 24.13], [8.955, 8.521, 24.497], [2.222, 1.512, 20.647], [3.168, 1.073, 16.981], [3.705, 1.522, 24.503], [3.67, 3.268, 22.545], [6.353, 5.211, 15.281], [6.19, 6.772, 22.743], [1.268, 5.019, 24.554], [10.326, 8.522, 23.026], [5.081, 5.019, 23.03], [9.855, 4.962, 20.926], [5.157, 3.303, 19.014], [9.833, 8.532, 20.796], [8.911, 10.272, 22.54], [2.301, 4.658, 20.378], [10.15, 1.562, 20.912], [6.515, 8.521, 24.557], [9.904, 7.902, 18.098], [7.294, 9.775, 19.447], [1.262, 1.525, 24.555], [2.366, 8.609, 20.647], [9.466, 6.64, 19.934], [10.129, 2.937, 18.787], [3.708, 5.02, 24.499], [8.955, 1.516, 24.499], [7.663, 1.855, 17.84], [6.426, 0.646, 11.601], [4.602, 4.296, 14.687], [6.883, 3.364, 16.096], [1.163, 7.302, 12.75], [10.064, 0.612, 14.41], [0.118, 5.363, 14.001], [3.01, 9.819, 15.803], [1.036, 0.948, 17.186], [3.289, 8.06, 16.141], [4.887, 7.39, 15.092], [0.413, 1.655, 15.623], [2.189, 2.226, 15.396], [5.159, 0.892, 17.868], [2.627, 2.494, 18.418], [6.339, 8.433, 15.824], [6.7, 10.186, 15.328], [3.535, 2.893, 14.162], [1.013, 6.773, 19.76], [8.559, 3.708, 17.292], [2.347, 7.76, 17.671], [6.205, 1.717, 19.317], [5.023, 8.622, 17.305], [8.997, 6.956, 16.663], [7.676, 4.088, 19.195], [0.98, 1.593, 19.104]]}, "structure_after_r2SCAN": {"cell_angstrom": [10.5, 10.5, 30.0], "elements": "Si O O Si Si Si Si O O Si Si O Si O O O O O O Si O O Si O O O O Si O Si O Si O O O O O O Si O O O Si O Si O Si Si O Si O Si Si O O Si O O O O O O O Si O Si O O O O O O O O O Hf Hf Hf O O O Hf O Hf O Hf O Hf Hf Hf O O O Hf O O Hf Hf O O Hf Hf O O O Hf O O Hf O O Hf O O O O O Hf Hf O O Hf O O Hf O O Hf Hf O O O O O O O O O O O Hf O O O O O O O O O O O O Nb O Ga O O O Nb O Nb O Nb O Ga O Nb O Nb", "tags": "00011000001101010111011001100101111101110100111110001101111001001010101012121222221222212211211211212121112211121121212211221222211121121121112211111111111111111111111111", "positions_angstrom": [[0.76, 0.581, 6.137], [4.452, 4.374, 8.303], [8.65, 3.185, 7.026], [3.937, 2.263, 11.406], [10.054, 5.048, 10.614], [4.683, 7.5, 6.836], [5.706, 1.906, 6.229], [0.191, 9.733, 6.843], [2.17, 0.05, 5.484], [8.631, 1.666, 6.437], [6.093, 6.969, 10.759], [4.522, 7.029, 10.52], [9.533, 9.768, 7.986], [7.65, 7.647, 17.351], [4.379, 6.017, 6.223], [0.675, 4.192, 11.435], [1.183, 1.844, 7.062], [9.617, 0.881, 11.723], [8.802, 5.189, 11.61], [9.412, 1.349, 13.267], [5.341, 3.475, 5.964], [5.668, 9.969, 9.388], [7.396, 4.572, 12.042], [3.704, 10.429, 7.739], [3.813, 7.754, 8.192], [10.184, 2.751, 13.402], [0.09, 6.562, 10.427], [9.352, 4.511, 7.63], [2.787, 3.875, 6.326], [0.87, 6.6, 14.246], [4.206, 8.718, 5.846], [6.72, 1.938, 12.311], [10.383, 10.118, 9.333], [7.173, 4.307, 13.581], [7.78, 1.568, 13.496], [8.141, 9.785, 10.286], [7.197, 1.58, 5.686], [6.386, 8.389, 11.493], [3.231, 4.318, 9.398], [6.272, 5.638, 11.611], [8.646, 0.603, 7.679], [3.717, 3.767, 10.836], [1.56, 3.396, 7.273], [2.054, 3.38, 8.819], [3.237, 7.239, 9.609], [8.477, 4.764, 15.937], [0.844, 7.701, 11.304], [0.679, 3.953, 13.051], [2.145, 8.141, 10.409], [7.62, 7.162, 7.985], [9.89, 1.242, 5.443], [4.726, 0.668, 8.769], [6.603, 9.78, 10.697], [2.933, 1.658, 12.493], [8.622, 8.436, 7.982], [9.643, 10.089, 10.767], [7.069, 6.854, 9.468], [4.097, 1.379, 10.067], [5.167, 2.454, 12.592], [9.582, 4.357, 9.226], [0.354, 4.46, 6.994], [10.325, 8.908, 11.59], [4.675, 0.869, 5.509], [4.265, 4.461, 6.678], [7.621, 6.78, 15.045], [3.661, 10.243, 6.114], [2.564, 5.78, 9.458], [8.454, 5.859, 7.401], [10.349, 7.201, 15.388], [5.608, 1.663, 7.846], [7.286, 3.086, 11.318], [6.298, 7.531, 7.098], [7.388, 6.189, 19.776], [6.588, 0.886, 24.573], [5.107, 8.275, 20.759], [5.15, 0.885, 23.047], [3.616, 9.665, 20.515], [10.405, 4.381, 23.043], [6.262, 9.634, 22.76], [9.033, 4.379, 24.511], [3.736, 6.141, 22.568], [10.4, 0.885, 23.044], [9.43, 5.014, 18.022], [5.147, 7.886, 23.053], [3.734, 9.638, 22.565], [7.735, 9.634, 24.145], [8.994, 2.625, 22.56], [3.032, 5.902, 20.547], [7.738, 6.133, 24.146], [7.738, 2.63, 24.143], [10.52, 9.8, 19.136], [4.583, 1.288, 15.432], [3.776, 7.89, 24.525], [6.415, 0.997, 16.254], [4.937, 4.294, 20.99], [8.988, 6.135, 22.561], [1.206, 8.075, 19.005], [6.161, 7.654, 19.136], [1.336, 7.886, 24.572], [6.192, 5.165, 17.329], [2.485, 6.135, 24.15], [3.671, 2.578, 20.357], [6.271, 2.633, 22.752], [7.721, 1.042, 20.482], [4.967, 0.776, 20.773], [9.073, 2.583, 20.478], [1.021, 2.633, 22.752], [6.594, 4.381, 24.573], [8.936, 9.746, 20.454], [2.168, 3.782, 13.64], [2.314, 6.543, 14.973], [2.487, 2.633, 24.146], [9.834, 2.522, 16.256], [4.579, 6.144, 19.285], [1.014, 6.135, 22.759], [2.693, 9.735, 18.689], [1.012, 9.636, 22.759], [6.022, 4.6, 19.225], [2.483, 9.636, 24.149], [9.028, 7.885, 24.516], [2.316, 0.9, 20.686], [3.235, 0.552, 16.966], [3.778, 0.886, 24.522], [3.743, 2.632, 22.564], [6.367, 4.845, 15.321], [6.263, 6.136, 22.762], [1.341, 4.382, 24.572], [10.399, 7.886, 23.045], [5.154, 4.382, 23.049], [9.957, 4.35, 20.944], [5.279, 2.718, 19.022], [9.911, 7.915, 20.815], [8.984, 9.636, 22.558], [2.411, 4.05, 20.426], [10.245, 0.919, 20.935], [6.588, 7.884, 24.576], [9.986, 7.329, 18.149], [7.335, 9.209, 19.485], [1.336, 0.888, 24.574], [2.434, 8.008, 20.658], [9.562, 6.027, 19.95], [10.289, 2.332, 18.836], [3.782, 4.384, 24.518], [9.028, 0.88, 24.518], [7.694, 1.382, 17.774], [6.345, 0.525, 11.657], [4.565, 3.922, 14.856], [6.934, 2.938, 16.029], [1.222, 7.29, 12.821], [10.01, 0.372, 14.39], [0.128, 5.224, 13.873], [3.177, 9.276, 15.82], [1.112, 0.376, 17.176], [3.427, 7.515, 16.162], [5.07, 6.809, 15.176], [0.446, 1.201, 15.697], [2.212, 1.762, 15.434], [5.228, 0.368, 17.788], [2.725, 1.908, 18.459], [6.479, 8.001, 15.871], [6.781, 9.746, 15.325], [3.513, 2.558, 14.227], [1.111, 6.162, 19.75], [8.548, 3.264, 17.266], [2.447, 7.198, 17.658], [6.3, 1.102, 19.281], [5.143, 8.071, 17.342], [9.096, 6.476, 16.65], [7.815, 3.533, 19.225], [1.07, 0.972, 19.145]]}, "run_times": ["melt and quench of 2 cells with the learned potential PET-MAD, 64 runs (170 atoms): 2,083 to 6,668 s each on 4 vCPUs (AMD EPYC, Intel Xeon).", "r²SCAN relaxation, 128 runs (170 atoms): 102 to 1,479 s each on 16 vCPUs (AMD EPYC, Intel Xeon).", "HSE06 single point, 4 runs (170 atoms): 487 to 857 s each on 16 vCPUs (AMD EPYC, Intel Xeon)."]}